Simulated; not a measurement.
{"formula": "Ca2Ge3O8", "space_group": "C2/m", "property": "lattice thermal conductivity", "of": {"temperature_K": 300}, "method": {"name": "the phonons' Boltzmann equation with three-phonon, four-phonon and isotope scattering, and wave-like tunnelling between branches, on forces from r²SCAN", "program": "The DFT code, phono3py 4.13 and FourPhonon 1.3, with our own scripts for the force constants", "known_error": "In our test of r²SCAN near 300 K on 44 crystals that are bonded in three dimensions, it lay typically 13% above single crystals' measured values and 50% above polycrystals', and one in ten was off by a factor of 2."}, "notes": ["The crystal is taken as perfectly ordered, and any mixing of its elements on one kind of site, as in a solid solution, would usually lower the conductivity, and greatly if their masses differ widely.", "The conductivity is a mean over directions, for the perfect lattice as it is at 0 K, whether or not that survives to this temperature.", "The force constants were fitted to the forces in 108 randomly displaced supercells, with Born charges found by perturbation theory with r²SCAN.", "The strongest bonds set the cubic forces' share, which says little of a loosely held atom.", "The carriers' medians are weighted by the heat that each mode carries, and that of the free path needn't be the product of the other two. These medians follow whichever modes still carry the heat, so more scattering can raise them.", "Branches are counted from the lowest at each wavevector.", "The phonons' mesh has 630 wavevectors, and a listed mode's share of the heat is that of all its equivalent wavevectors together. The modes nearest Γ also stand for the longer waves that the mesh misses, so their shares, and those of the lowest frequencies, depend on the mesh.", "Tunnelling between branches is in the conductivity, and is left out of the shares of the heat and of the medians.", "The grains' walls are taken to scatter every phonon. The values by axis within one grain have the bulk crystal's tunnelling.", "An element's sites are numbered in the order in which the structure lists them.", "Wavevectors q are in the reciprocal axes of the conventional cell.", "The remaining notes are on the crystal's structure and ground state.", "The gap in r²SCAN is typically 20 to 30% too narrow, by our tests."], "values": {"conductivity_W_per_m_K": 7.6, "conductivity_by_axis_W_per_m_K": {"a": 7.4, "b": 6.1, "c": 10}, "principal_conductivities_W_per_m_K": [6.1, 6.6, 10], "isotopically_pure_conductivity_W_per_m_K": 7.7, "conductivity_in_100_nm_grains_W_per_m_K": 4.8, "conductivity_by_axis_within_one_100_nm_grain_W_per_m_K": {"a": 4.1, "b": 4.7, "c": 6.1}, "frequency_below_which_heat_is_carried_in_100_nm_grains_cm-1": {"50%": 95, "90%": 300}, "percent_of_heat_by_the_lowest_three_branches_in_100_nm_grains": 71, "lattice_thermal_diffusivity_mm2_per_s": 2.9, "isochoric_heat_capacity_MJ_per_m3_K": 2.6, "heat_carriers": {"median_free_path_nm": 43, "median_speed_km_per_s": 4.0, "median_lifetime_ps": 8.8, "percent_of_heat_capacity_that_carries_half_the_heat": 0.6}, "frequency_below_which_heat_is_carried_cm-1": {"50%": 72, "90%": 207}, "percent_of_heat_by_frequency_cm-1": {"0 to 50": 25, "50 to 100": 44, "100 to 150": 14, "150 to 200": 5, "200 to 250": 3, "250 to 300": 2, "300 to 350": 2, "over 350": 4}, "percent_of_heat_by_branch": {"1": 23, "2": 30, "3": 29, "4": 3, "5": 2, "6": 2, "7 to 39": 12}, "modes_that_carry_the_most_heat": [{"branch": 3, "at": "q = (1/5, 0, 0)", "equivalent_wavevectors": 2, "frequency_cm-1": 45, "speed_km_per_s": 7.0, "lifetime_ps": 66, "percent_of_heat": 5.7}, {"branch": 3, "at": "q = (0, 0, 1/9)", "equivalent_wavevectors": 2, "frequency_cm-1": 59, "speed_km_per_s": 7.5, "lifetime_ps": 44, "percent_of_heat": 5.5}, {"branch": 3, "at": "q = (1/5, 0, −1/9)", "equivalent_wavevectors": 2, "frequency_cm-1": 65, "speed_km_per_s": 7.7, "lifetime_ps": 25, "percent_of_heat": 3.3}, {"branch": 2, "at": "q = (1/5, 0, −1/9)", "equivalent_wavevectors": 2, "frequency_cm-1": 32, "speed_km_per_s": 4.0, "lifetime_ps": 66, "percent_of_heat": 2.4}, {"branch": 2, "at": "q = (1/5, 0, 1/9)", "equivalent_wavevectors": 2, "frequency_cm-1": 52, "speed_km_per_s": 4.4, "lifetime_ps": 64, "percent_of_heat": 2.1}, {"branch": 1, "at": "q = (1/5, 0, −1/9)", "equivalent_wavevectors": 2, "frequency_cm-1": 31, "speed_km_per_s": 4.0, "lifetime_ps": 58, "percent_of_heat": 2.0}, {"branch": 1, "at": "q = (0, 0, 1/9)", "equivalent_wavevectors": 2, "frequency_cm-1": 34, "speed_km_per_s": 4.5, "lifetime_ps": 42, "percent_of_heat": 1.9}, {"branch": 2, "at": "q = (1/5, 1/7, 0)", "equivalent_wavevectors": 4, "frequency_cm-1": 43, "speed_km_per_s": 4.4, "lifetime_ps": 22, "percent_of_heat": 1.7}], "heat_capacity_weighted_anharmonic_linewidth_percent_of_frequency": 2.5, "cubic_forces_at_classical_thermal_displacements_percent_of_harmonic": 13, "four_phonon_percent_of_heat_carrying_phonons_scattering": 6, "tunnelling_percent_of_conductivity": 6}, "structure": {"cell": {"a": 11.143, "b": 5.88, "c": 4.92, "beta": 110.17}, "sites": [["Ca", "4i", 0.2771, 0, 0.8354], ["Ge", "2a", 0, 0, 0], ["Ge", "4h", 0, 0.2642, 0.5], ["O", "4i", 0.0972, 0, 0.4031], ["O", "4i", 0.3948, 0, 0.5387], ["O", "8j", 0.0983, 0.2205, 0.8899]], "relaxed_in": "r²SCAN", "starting_structure": "a calculated one from the Open Quantum Materials Database"}, "ground_state": {"method": "r²SCAN", "program": "dft", "energy_above_hull_meV_per_atom": 18, "magnetic_order": "none"}, "notes_on_the_results": {"notes": ["The direction of the lowest principal value lies along b.", "The conductivity would be 7% higher without four-phonon scattering, and unchanged in the relaxation-time approximation.", "Our own correction for the longest sound waves, which phono3py's mesh samples poorly, gives 15% of the conductivity.", "Tunnelling isn't calculated again for the mean values without four-phonon scattering, with one isotope of each element and in grains, but is held at 0.49 W/(m K).", "By the fitted force constants, the lowest optical mode at Γ is 134 cm⁻¹, with 77% of its kinetic energy on Ge (77% on Ge2) and 22% on O (14% on O1); and the lowest mode of the waves that double the cell, at the zone-boundary point q = (1, 0, 0), is 70 cm⁻¹, moving the atoms mostly along b, with 67% of its kinetic energy on Ge (51% on Ge2 and 16% on Ge1) and 30% on O (12% on O3 and 10% on O2).", "A separate calculation of its harmonic spectrum, by frozen waves, found no imaginary mode at its own wavevectors."]}, "run_times": {"this_property": ["Drawing of randomly displaced supercells: 2 s on 4 vCPUs (AMD EPYC).", "r²SCAN single point, 70 runs: from 11 s (39 atoms, 2×2×2 k-mesh) to 29 s (52 atoms, 2×2×2 k-mesh) on 4 vCPUs (AMD EPYC), summing to 23 min.", "r²SCAN single point, 42 runs: from 8 s (65 atoms, 6 k-points) to 18 s (65 atoms, 12 k-points) on 16 vCPUs (AMD EPYC), summing to 8.5 min.", "r²SCAN DFPT permittivity and Born charges with their ground state (13 atoms, 60 k-points, further k-points of its own for the field's response): 11 s on 16 vCPUs (AMD EPYC).", "phono3py and FourPhonon, phonon Boltzmann transport with three-phonon scattering and randomly sampled four-phonon processes, after a fit of force constants to given forces (13 atoms, 630 three-phonon q-points): 5.8 min on 16 vCPUs (Intel Xeon).", "Together these used 5.4 vCPU-hours."]}}